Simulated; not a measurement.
{"formula": "CeAuSb2", "space_group": "P4/nmm", "property": "Mössbauer parameters", "of": {"nucleus": "197Au"}, "method": {"name": "r²SCAN+rVV10", "program": "dft", "known_error": "Those of linear gold(I) were 11 to 38% too small, and those of square-planar gold(III) up to 1.9 mm/s off, most of all where the measured one is near zero. These runs use the DFT code's usual PAW data, as the ground state did."}, "notes": ["The hyperfine field rests on the calculated magnetic order, leaves out its orbital and dipolar parts, which can be as large, and isn't given as a value. It has hardly been tested at this nucleus, and may be several times off.", "Spin–orbit coupling is left out, which can move the gradients at and beside Ce, Au and Sb. In our tests it moved some heavy elements' by next to nothing, and Bi's in Bi₂Se₃ by over half.", "The gradients are those of the magnetic state, whose order, uneven filling of the orbitals or slight distortion can give a site a gradient or an asymmetry that the structure's symmetry forbids.", "The remaining notes are on the crystal's structure and ground state.", "r²SCAN leaves the 4f electron of trivalent Ce at the Fermi level, which can make an insulator a metal. A partly filled 4f shell has several states in r²SCAN, and a calculation can end in one that is up to 0.1 eV per atom above the lowest.", "r²SCAN+rVV10 can give a metal moments that are too large, or that the real one lacks, and can choose the wrong order."], "caution": "The crystal's structure or ground state is in some doubt; see the notes after the results.", "structure": {"origin_choice": 2, "cell": {"a": 4.418, "c": 10.281}, "sites": [["Ce", "2c", 0.25, 0.25, 0.2539], ["Au", "2a", 0.75, 0.25, 0], ["Sb", "2b", 0.75, 0.25, 0.5], ["Sb", "2c", 0.25, 0.25, 0.8237]], "relaxed_in": "r²SCAN+rVV10", "starting_structure": "a calculated one from the Materials Project"}, "values": {"sites": {"Au": {"isomer_shift_mm_per_s": null, "quadrupole_splitting_mm_per_s": -0.44, "Vzz_1e21_V_per_m2": -4.17, "asymmetry": 0.15, "Vzz_axis": "along c", "contact_hyperfine_field_T": null}}}, "ground_state": {"method": "r²SCAN+rVV10", "program": "dft", "energy_above_hull_meV_per_atom": 8, "magnetic_order": "antiferromagnetic", "kind_of_order_is_decided_in_this_method": false}, "notes_on_the_results": {"notes": ["The parameters are for atoms at rest. Velocities are for the γ ray of 77.3 keV. The splitting has the sign of eQVzz, for the ground level's tabulated quadrupole moment Q of +547 mb (Stone, IAEA, INDC(NDS)-0833, 2021).", "At Au the isomer shift comes out as +0.74 mm/s.", "At Au the calculation gives a contact hyperfine field of size 1.1 T.", "By Löwdin's projections in the DFT code, Au's d orbitals hold 9.69 electrons, and dxy + dx²−y² − (dxz + dyz)/2 − dz² is +0.04, with z along the axis of Vzz. These counts move charge from anions to cations, so they compare only between sites with like neighbours, and to about 0.03 electron. A positive imbalance makes Vzz more positive, but uneven p orbitals, which aren't counted, often outweigh it.", "The isomer shift is against a source in Pt, from the density at the nucleus by a straight line that is fitted to the measured shifts of 12 sites. It misses those by nearly a fifth of their range, so the shift isn't given as a value.", "The remaining notes are on the crystal's structure and ground state.", "The magnetic order is undecided, since the lowest states are too close to rank with confidence.", "A distortion to a lower symmetry strains the crystal by up to 0.3%, which is averaged out in the structure that is given."]}, "run_times": {"this_property": ["r²SCAN+rVV10 single point with electric field gradients, 3 runs (16 atoms, 462 k-points, spin-polarised): 3.8 to 9.4 min each on 16 vCPUs (Intel Xeon), summing to 19 min.", "r²SCAN+rVV10 search for the lowest filling of the orbitals with electric field gradients (16 atoms, 462 k-points, spin-polarised): 19 min on 16 vCPUs (Intel Xeon).", "r²SCAN+rVV10 single point with electric field gradients on a coarser k-mesh as a check (16 atoms, 216 k-points, spin-polarised): 4.2 min on 16 vCPUs (Intel Xeon).", "r²SCAN+rVV10 single point (16 atoms, 216 k-points, spin-polarised): 7.2 min on 16 vCPUs (AMD EPYC).", "Together these used 13 vCPU-hours."]}}